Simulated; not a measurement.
{"formula": "AgPd(IO3)3", "space_group": "P-1", "property": "the gap's shift by zero-point motion and by warming, and its slope", "method": {"name": "the gap with temperature, starting from the crystal as relaxed in r²SCAN", "program": "VASP 6.6.1; our DFT code; the learned potential PET-OMAD; the learned potential PET-MAD", "settings": {"functional": "r2SCAN"}, "run_in": "r²SCAN", "in_general": "Second-order perturbation theory (Allen, Heine and Cardona, non-adiabatic) shifts the ground state's band edges by PBEsol's or r²SCAN's harmonic phonons, corrected for long polar waves. Thermal expansion comes from a learned potential, which relaxes the crystal itself, and its effect from the ground state's method. Anharmonicity, spin–orbit coupling and excitons are omitted. PBE's zero-point shifts mostly lie within 25% of measured ones (Miglio and others, 2020), and slopes are usually too gentle. A run that names no functional takes r²SCAN where the tool allows that for the crystal, and otherwise PBEsol. In our tests on 15 crystals, r²SCAN's zero-point shifts were 40% over measured ones at the median. PBEsol's shifts are ABINIT's or Quantum ESPRESSO 7.5's, with our own pseudopotentials. r²SCAN's are VASP's, from displaced supercells. Our scripts join the sums and work out α, the expansion, supercells' force constants and, outside ABINIT, the longest waves."}, "values": {"zero-point_shift_of_the_gap_with_r²SCAN's_phonons_in_meV": null, "shift_of_the_gap_at_300_K_from_the_static_crystal's_with_r²SCAN's_phonons_in_meV": null, "change_of_the_gap_with_temperature_near_300_K_with_r²SCAN's_phonons_in_meV/K": null, "change_of_the_gap_with_temperature_near_300_K_at_a_fixed_lattice_with_r²SCAN's_phonons_in_meV/K": null, "zero-point_shift_of_the_gap_at_a_fixed_lattice_with_r²SCAN's_phonons_in_meV": null, "shift_of_the_gap_at_300_K_at_a_fixed_lattice_with_r²SCAN's_phonons_in_meV": null, "band_gap_at_300_K_with_r²SCAN's_phonons_in_eV": null, "Fröhlich_coupling_α_of_the_more_strongly_coupled_carrier_with_r²SCAN's_phonons": null}, "structure": {"cell": {"a": 7.385, "b": 8.078, "c": 8.519, "alpha": 63.18, "beta": 76.7, "gamma": 82.74}, "sites": [["Ag", "2i", 0.3085, 0.164, 0.1635], ["Pd", "1a", 0, 0, 0], ["Pd", "1b", 0, 0, 0.5], ["I", "2i", 0.2588, 0.6448, 0.7632], ["I", "2i", 0.2815, 0.2054, 0.5992], ["I", "2i", 0.3045, 0.7114, 0.2145], ["O", "2i", 0.0817, 0.2222, 0.7703], ["O", "2i", 0.107, 0.861, 0.7236], ["O", "2i", 0.137, 0.2272, 0.438], ["O", "2i", 0.2198, 0.56, 0.0018], ["O", "2i", 0.2724, 0.9329, 0.014], ["O", "2i", 0.3253, 0.4466, 0.5065], ["O", "2i", 0.3319, 0.828, 0.3469], ["O", "2i", 0.4512, 0.3282, 0.8649], ["O", "2i", 0.4781, 0.764, 0.6874]], "relaxed_in": "r²SCAN", "starting_structure": "a measured one from the Crystallography Open Database"}, "notes_on_the_results": {"notes": ["The gap with temperature, by the non-adiabatic theory of Allen, Heine and Cardona in VASP, with r²SCAN's electrons and harmonic phonons in the ground state's own cell: no result. In r²SCAN a phonon branch is imaginary or nearly so between the wave vectors that were calculated. Either the crystal is close to a distortion or the interpolation fails, and harmonic averages can't be trusted. A second run, in a wider supercell, could outlast the 20 hours that a run is given here."]}, "run_times": {"this_calculation": ["Our DFT code, r²SCAN single point (28 atoms, 36 k-points): 13 s on 16 vCPUs (Intel Xeon).", "Our DFT code, r²SCAN DFPT permittivity and Born charges with their ground state (28 atoms, 36 k-points, further k-points of its own for the field's response): 2.2 min on 16 vCPUs (AMD EPYC).", "The learned potential PET-OMAD, relaxation (28 atoms): 20 s on 16 vCPUs (AMD EPYC).", "The learned potential PET-MAD, relaxation, and quasi-harmonic phonons in supercells (28-atom unit cell): 10 min on 16 vCPUs (AMD EPYC)."]}}